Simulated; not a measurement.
{"formula": "Li2PbPuBr8", "space_group": "P-1", "property": "magnetic ground state among collinear orders", "method": {"name": "r²SCAN+U (U = 1 eV on Pu)", "program": "dft", "known_error": "Our tests don't give its error for the magnetic order of a compound of Np or Pu, and it can choose the wrong order, or give one to a crystal that really has none."}, "notes": ["The moments are spins alone, and a site's is that within a sphere whose radius is about 0.4 of its atom's shortest bond.", "A label such as Br2 counts that element's sites, in the structure's order.", "The values with spin–orbit coupling rest on a further run, with no atom moved and the spins started along c. All the others leave it out. A small change in an actinide's spin doesn't show that the coupling matters little.", "The moments on plutonium are the spins alone, without the orbital moment, which opposes the spin and is usually as large or larger. The real moments on plutonium, and their order, may be quite different, or they may vanish. With five 5f electrons plutonium's real moment is about 1 μB at most, and with six it is zero, so a larger spin here doesn't mean a larger real moment."], "caution": "Some of these results are doubtful; see the notes after them.", "values": {"magnetic_order": "ferromagnetic", "kind_of_order_is_decided_in_this_method": false, "net_moment_μB_per_formula_unit": 4.0, "magnetisation_T": 0.12, "site_moments_μB": {"Pu": 4.06, "Br2": -0.05, "Br3": -0.05}, "with_spin_orbit": {"sizes_of_spin_moments_μB": {"Pu": 3.85}, "net_spin_moment_μB_per_formula_unit": 3.88}, "without_it_on_the_same_k_points": {"sizes_of_spin_moments_μB": {"Pu": 4.06}, "net_spin_moment_μB_per_formula_unit": 4.0}, "list_of_orders": [{"order": "spins opposed in all of the Pu–Pu pairs at 6.84 Å, all at 7.11 Å and all at 8.72 Å", "energy_meV_per_magnetic_atom": -0.1}, {"order": "spins opposed in all of the Pu–Pu pairs at 6.84 Å, all at 7.11 Å and none at 8.72 Å", "energy_meV_per_magnetic_atom": 0.0}, {"order": "parallel spins", "energy_meV_per_magnetic_atom": 0}, {"order": "spins opposed in all of the Pu–Pu pairs at 6.84 Å, none at 7.11 Å and none at 8.72 Å", "energy_meV_per_magnetic_atom": 0.0}]}, "structure": {"cell": {"a": 6.839, "b": 7.105, "c": 8.719, "alpha": 72.56, "beta": 89.75, "gamma": 78.54}, "sites": [["Li", "2i", 0.4571, 0.3589, 0.1758], ["Pb", "1a", 0, 0, 0], ["Pu", "1b", 0, 0, 0.5], ["Br", "2i", 0.1015, 0.2582, 0.2076], ["Br", "2i", 0.1203, 0.2322, 0.6704], ["Br", "2i", 0.37, 0.7525, 0.5448], ["Br", "2i", 0.408, 0.736, 0.0633]], "relaxed_in": "r²SCAN+U (U = 1 eV on Pu)", "starting_structure": "a calculated one from the Alexandria database"}, "ground_state": {"method": "r²SCAN+U", "program": "dft", "energy_above_hull_meV_per_atom": 33}, "notes_on_the_results": {"notes": ["By their coarse meshes of k-points, the list's energies can be several meV off.", "The lowest orders that were compared lie within 1 meV per magnetic atom of each other, so in this method the crystal would order only below about 10 K, if at all, unless other pairs of spins couple more strongly.", "The magnetic order is undecided, since the lowest states are too close to rank with confidence. One of them has opposed spins and no net moment, and the values are for another.", "No state is clearly lower than this one, of those found from eight collinear starts. The list's distances and energies, per Pu, are from rougher runs with fewer k-points, on the structure relaxed from parallel spins. With the full k-points, and relaxed only where that promised a gain, the best other state lies 0.2 meV per Pu lower. That is so slight that parallel spins are shown by convention. In the rougher runs, an opposed order at +0.1 meV per Pu has a gap in r²SCAN+U that is 0.07 eV wider than parallel spins'. The list leaves out further states, from +0.1 up.", "The electrons with a U may settle in several states, and this is the lowest that a search found in this cell."]}}